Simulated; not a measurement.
{"film": "amorphous In–Ga–Zn oxide (In:Ga:Zn = 4:2:3)", "defect": "a doubly ionised oxygen vacancy", "series": "Oxygen vacancies in whole cells of amorphous In–Ga–Zn oxides, from film to film", "method": "Plane-wave PAW DFT in our DFT code, at the one k-point (¼, ¼, ¼) and at the film's own fixed lattice. r²SCAN found the structures, with the middle of a smooth cutoff at 330 eV in the searches and then at 540 eV. HSE06, DD-PBE0 and HISS are single points at those structures, at 510 eV. DD-PBE0 has 1/ε∞ = 0.267 of exact exchange, by the film's calculated ε∞, and HISS is a double range-separated hybrid. An even number of electrons was relaxed without spin, and then tested for a lower magnetic state in r²SCAN, but not in the hybrids. \"HSE06, relaxed\" has each structure converged again in HSE06. The search alone was at the k-point (½, ½, ½). A site is named by the metals about its O in the perfect film. A vacancy's site is the O's place that is left over when all O are matched to those by the least movement. The vacancy was relaxed at every O, and again with each near O halfway into it. Further starts came from a learned potential, which relaxed nine hard shakes at every O, and annealed the 16 lowest sites for 16 ps at up to 900 K. The neutral vacancy was relaxed at every O and about the lowest ionised forms, with metals drawn together, but had no anneal of its own, which may raise the level. A neutral form counts only if it keeps its electrons, though one that gives them to the conduction band may lie lower. A minimum or a hop wasn't kept if its atoms that move over 0.5 Å (16 or more, for a neutral form) form a chain across the cell, and so join their own images. A glass can relax for good when it's disturbed. So at low or limiting minima the defect was undone and the film relaxed, and any gain of over 0.05 eV was added back there, and at each minimum that is nearer to that film than to the first. That test can miss a gain, so a low site may still owe some of its depth to one. It can also find a gain that a form hadn't taken, which puts that form too high. A vacancy's O was put back in its own place and in other holes, 24 of them for the lowest sites. A minimum's chain across the cell was counted from the first film. But once the search had ended, up to two refused minima of charge +2 were tested further, if they lay over 0.05 eV under the lowest and had no chain as counted from a film that had relaxed for good. Each was kept if it stayed that low after more tests for a gain, and also after allowing for its change against plain vacancies in a cell four times as large. A gain that those tests found was also added back at any kept minimum that is nearer to its film than to every earlier one. The table's energies are r²SCAN single points at 540 eV on the search's structures. An O's lowest minimum may also be one that the search for hops came upon, and the low sites were searched hardest. The cell's lowest were relaxed again at 540 eV. A linear fit of ours, of the hybrids' energies to interatomic distances, then picked any further minima of charge +2 that a hybrid might put under the lowest, and up to three of those were converged too. One was passed over if it lay in another relaxed film, or if its own or a neighbour's undoing showed a gain in r²SCAN, or by that fit one of over half its depth in a hybrid. No value is the fit's. A formation energy has the Fermi level at the same method's conduction edge, with the atoms at rest, counts O from ½O₂ and H from ½H₂, and has Kumagai and Oba's correction for a charge's images, as the mean over the cell's converged structures at that charge. The level is the Fermi level at which the lowest forms that were found at the two charges tie, wherever they lie in the cell. It's counted from that edge, so one in the gap is negative. Lengths, charges and harmonic wavenumbers are r²SCAN's. In, Ga and Zn count as bonded to O within 2.65, 2.35 and 2.5 Å, and to H within 2.45, 2.2 and 2.25. A bond to O is broken or made if it passes that by 0.15 Å on both sides.", "film's_making": "The film is modelled by 6 cubic, periodic and stoichiometric cells of 168 atoms, with no surface and no hydrogen of their own. A learned potential cooled each from a melt, at 10 K/ps from 1,900 to 700 K, at no pressure. 2 more of this film's cells were dropped for beginning to crystallise. r²SCAN relaxed the cells to zero pressure, though a cube keeps a shear stress of about 1 GPa, and aged them: it put a vacancy (neutral, and +2) or a proton at each O, or a hydride beside each metal atom, relaxed, undid that and relaxed again, and kept any form that was over 0.04 eV lower with no O–O or metal–metal bond. A wider search can still find lower ones. A sputtered or ALD film isn't made so, and its structure may differ.", "known_errors": "In six cells of different compositions, r²SCAN's search for the ionised vacancy went on with more starts at every O, about 65% more hops and a longer anneal at 1,000 K, which lowered the lowest site in two, by 0.05 and 0.15 eV (2 and 10% of the long-range barrier). None of those cells was of lowered density. A minimum that is nearer to several relaxed films than to the first takes the greatest of their gains, which may be too much. At the search's own sites every method takes r²SCAN's gain, which the lowest has in about a third of the cells. Some of a site's depth in a hybrid may be a gain of the film's that r²SCAN lacks. The remaining tests were of defects at single sites in such films. Forms in five compositions were relaxed again in cells eight times as large, in r²SCAN at the lower cutoff and with no new search. Some bare vacancies then gave their electrons to the band, and fell by 0.4 to 1.5 eV (30% of r²SCAN's gap or more), so the small cell can hold forms that a film wouldn't. They were all three neutral ones whose filled level lay within 0.3 eV of the conduction edge, three of 13 from there to 0.7, and seven of nine at +1 within 0.6, but none of 13 deeper forms. With electrons kept at the defect, 39 levels moved by 0.05 eV (root mean square; 4% of that gap), and 81 formation energies by 0.06, but 20 others, in which more than five atoms move over 0.5 Å, by 0.18 (15%). At the same structures, 16 r²SCAN levels differed in VASP by 0.04 eV, and 40 formation energies by 0.07 (root mean squares; 3 and 5% of the gap). From each method's conduction edge, 29 levels lay on average 0.57 eV higher in r²SCAN than in the RPA with G₀W₀'s edge, and 0.40 higher in HSE06 (19 and 14% of G₀W₀'s gap). DD-PBE0's and HISS's differed from the RPA's by 2 and 5% of it (root mean squares), though their gaps are 17% wider.", "lab_check": "We found no measured thermodynamic level or formation energy of this defect in an amorphous film, so those and their trends with composition are unchecked. In crystalline ZnO, each method makes the vacancy deep, with no stable +1 charge, as is observed. Its filled level's depth there was 32% (1.0 eV) less than its absorption peak's energy in HSE06, which misses our bar of 0.8 eV, and 9 to 11% less in DD-PBE0 and HISS. With no bar set, 53 neutral vacancies' filled levels in amorphous InGaZnO₄ were compared with the mean optical depths of states in two sorts of transistor, which were put down to vacancies only by comparison with DFT. On average HSE06's were 17 and 31% too shallow, DD-PBE0's 36 and 13% too deep, and HISS's within 15%. HSE06's gap of amorphous InGaZnO₄ is 21% under measured ones, and DD-PBE0's and HISS's are 8 to 9% over.", "cell": {"name": "cell 4", "atoms": "In32 Ga16 Zn24 O96", "side_Å": 12.96, "film's_density_g/cm³": 6.04, "defects_per_cm³": "5e+20"}, "table_in_r²SCAN": {"columns": "the O that was taken out and its metals; after a plain relaxation, the O whose place is vacant, the furthest move of an atom in Å and the energy; and the energy of the lowest minimum that was found with the first O's place vacant. Energies are in eV, over the table's lowest.", "rows": ["72 In2GaZn 72 1.2 0.95 0.39", "73 In2Ga2 106 2.4 0.22 1.85", "74 InZn3 74 0.8 0.84 0.82", "75 In2Zn 75 0.6 2.07 1.74", "77 In2Zn2 77 0.9 1.96 1.96", "78 InGaZn 78 1.4 0.62 0.35", "79 In3 153 2.4 0.77 1.75", "80 In3Zn 80 0.8 1.94 1.58", "81 InGaZn2 157 2.9 1.48 2.72", "82 InGaZn2 158 2.7 1.56 2.60", "83 In3Ga 83 0.9 0.84 0.84", "84 GaZn3 84 1.2 1.74 1.71", "85 InGaZn 106 1.6 0.39 0.62", "86 In2Zn2 86 0.8 1.26 1.26", "87 In2Zn 87 0.6 0.45 0.00", "88 In2Ga2 88 1.1 1.28 1.17", "89 In2Ga2 89 1.3 0.73 0.50", "90 In2Zn2 74 2.5 0.84 2.10", "91 In3 91 1.2 1.63 1.63", "92 In3Zn 92 0.6 1.36 1.36", "93 In3Ga 122 2.5 1.18 2.56", "94 InGa2 94 1.3 0.21 0.21", "95 In2GaZn 72 1.6 0.64 none", "96 In2GaZn 101 2.0 1.23 2.47", "97 In2Ga 97 1.2 1.93 1.93", "98 InZn3 98 1.0 2.01 1.94", "99 GaZn2 99 0.8 2.18 1.91", "100 In2Zn2 100 0.5 0.77 0.77", "101 In2Zn2 101 1.3 1.23 0.99", "102 In2Ga 102 0.8 2.54 2.05", "103 In2GaZn 103 0.6 1.07 0.93", "104 InZn3 104 0.9 1.05 0.63", "105 InZn2 105 0.6 1.93 1.05", "106 InGa2Zn 106 1.0 0.22 0.05", "107 In2Ga 107 1.1 2.23 2.23", "108 InGaZn2 108 0.9 2.11 2.11", "109 In3Zn 109 0.4 1.90 1.78", "110 In2Zn2 110 0.6 2.45 2.45", "111 In3Zn 111 0.6 1.79 1.46", "112 In3Ga 112 0.3 2.45 2.33", "113 In2Zn2 113 1.5 2.16 2.16", "114 In4 114 0.7 2.43 2.43", "116 InGaZn 116 1.3 1.68 1.45", "117 InZn2 142 1.8 0.45 0.68", "118 In2Zn2 118 1.4 1.56 1.56", "119 In3Zn 119 0.7 1.32 1.32", "120 InGa2 120 1.3 1.40 1.39", "121 In4 121 1.1 1.47 1.47", "122 In2Zn2 122 0.4 1.18 1.11", "123 InGaZn 123 1.7 1.24 1.12", "124 InGa 124 0.9 0.69 0.66", "125 Ga2Zn 125 1.3 3.03 3.03", "126 In4 83 2.6 0.84 2.80", "127 In3Zn 127 0.4 1.60 1.49", "128 InGaZn2 153 2.4 0.77 1.68", "129 In2Ga 87 3.0 0.26 none", "131 In2Zn2 131 0.8 1.84 1.84", "132 In3Zn 132 0.9 0.97 0.96", "133 In2Zn2 104 2.1 0.81 none", "134 InGa2 78 2.5 0.62 none", "135 In3 135 0.8 1.46 1.46", "136 InGaZn 136 0.5 2.42 2.42", "137 InGaZn2 137 1.3 2.11 2.11", "138 InGaZn 138 0.6 2.15 2.14", "139 In2Ga 139 0.9 2.09 1.86", "140 In3Ga 140 0.8 2.33 0.91", "141 In2GaZn 141 0.8 0.37 0.37", "142 In2Ga2 142 0.8 0.38 0.38", "143 In3Zn 143 0.7 1.89 1.89", "144 Ga3 142 2.4 0.38 none", "145 In2Ga 145 0.7 3.42 3.42", "146 In2Ga 106 2.5 0.22 none", "147 In3Zn 147 0.9 2.46 2.46", "148 In2Zn 148 1.2 0.95 0.87", "149 InGaZn 120 1.6 1.40 1.76", "150 InZn3 150 1.2 2.02 1.94", "151 In3Zn 151 1.1 1.01 0.99", "152 InGa 152 1.2 1.97 1.97", "153 In2Zn2 153 0.8 0.77 0.60", "154 InGa2 154 1.2 2.93 2.93", "155 In2Zn2 155 0.9 2.31 2.00", "156 GaZn3 156 0.7 1.09 1.09", "157 InGaZn 157 0.8 1.48 1.48", "158 InGa2 158 0.9 1.56 1.09", "159 In2GaZn 159 0.4 1.59 1.59", "160 In2Zn2 160 0.6 2.28 2.28", "161 InZn3 149 1.8 1.76 2.22", "162 InGaZn 162 1.6 1.79 1.79", "163 In2Ga 163 0.5 2.78 2.44", "164 In2Zn2 164 1.2 1.75 1.50", "165 In3Zn 165 1.3 1.16 1.13", "166 In2GaZn 166 0.8 1.10 0.86", "167 InGaZn 167 1.3 1.44 1.44"], "after_a_plain_relaxation": {"mean_eV": 1.45, "standard_deviation_eV": 0.72, "mean_by_metals_eV": {"In2Ga2": "0.65 at 4 sites", "In2GaZn": "0.99 at 7 sites", "In2Zn": "1.16 at 3 sites", "In3": "1.29 at 3 sites", "InGa2": "1.35 at 5 sites", "InGaZn": "1.46 at 10 sites", "InZn3": "1.53 at 5 sites", "In2Zn2": "1.55 at 15 sites", "In4": "1.58 at 3 sites", "In3Zn": "1.58 at 11 sites", "InGaZn2": "1.61 at 5 sites", "In3Ga": "1.70 at 4 sites", "In2Ga": "1.94 at 8 sites"}}}, "O_whose_plain_relaxation_failed_or_spanned_the_cell": {"In2Ga2": 1, "In4": 1, "Ga3": 1}, "cell's_gap_eV": {"r²SCAN": 1.03, "HSE06": 2.09, "DD-PBE0": 2.94, "HISS": 3.02, "HSE06, relaxed": 2.14}, "lowest_at_charge_+2": [{"site": "O 87 (In2Zn)", "its_metals_in_the_perfect_film_(and_how_many_O_each_has)": "Zn at 1.90 Å (4 O), In at 2.04 Å (6 O), In at 2.17 Å (6 O)", "film's_change": {"furthest_move": "Zn by 1.56 Å", "move_over_0.5_Å": "1 Zn, 2 O and 1 In", "bonds_broken": "2 In–O and 2 Zn–O", "bonds_made": "1 In–O, 1 Ga–O and 2 Zn–O"}, "atoms_within_3.5_Å_xyz": "In 1.27 -0.12 -1.42; O -0.79 -0.90 -1.53; O 1.08 1.90 -0.80; O 2.48 -0.43 0.65; In -0.97 2.45 -0.28; Zn -0.49 -2.65 -0.34; O -2.54 1.07 -0.23; O 0.38 -0.62 2.76; O 0.11 2.72 1.51; O -1.64 -2.54 1.15; In 0.23 1.38 3.04; In -2.80 0.11 -2.06", "formation_energy_eV": {"r²SCAN": 1.72, "HSE06": 1.9, "DD-PBE0": 2.67, "HISS": 2.94, "HSE06, relaxed": 1.95}}, {"site": "O 106 (InGa2Zn)", "its_metals_in_the_perfect_film_(and_how_many_O_each_has)": "Ga at 2.00 Å (5 O), Zn at 2.00 Å (4 O), Ga at 2.00 Å (5 O), In at 2.13 Å (6 O)", "film's_change": {"furthest_move": "O by 2.33 Å", "move_over_0.5_Å": "6 O, 3 Zn and 2 In", "bonds_broken": "4 In–O and 3 Zn–O", "bonds_made": "3 In–O, 1 Ga–O and 4 Zn–O"}, "atoms_within_3.5_Å_xyz": "Ga -0.78 0.03 -1.94; In 2.05 0.62 -0.50; Ga -1.20 1.74 0.82; O -1.27 0.31 1.86; O -1.75 1.28 -0.94; O 0.65 2.23 0.51; O 0.99 0.43 -2.21; O 1.53 -1.94 0.43; O -1.06 -1.75 -1.67; Zn 0.09 -2.82 -0.47; O 2.38 0.42 1.60; Ga 1.54 1.98 2.20; In 1.68 -1.44 2.52", "formation_energy_eV": {"r²SCAN": 1.77, "HSE06": 1.95, "DD-PBE0": 2.73, "HISS": 3.08, "HSE06, relaxed": 2.01}}, {"site": "O 106 (InGa2Zn)", "its_metals_in_the_perfect_film_(and_how_many_O_each_has)": "Ga at 2.00 Å (5 O), Zn at 2.00 Å (4 O), Ga at 2.00 Å (5 O), In at 2.13 Å (6 O)", "film's_change": {"furthest_move": "O by 2.02 Å", "move_over_0.5_Å": "7 O, 2 Zn, 1 In and 1 Ga", "bonds_broken": "4 In–O, 1 Ga–O and 2 Zn–O", "bonds_made": "3 In–O, 2 Ga–O and 3 Zn–O"}, "atoms_within_3.5_Å_xyz": "O 1.18 -1.35 0.36; In 1.97 0.49 -0.44; Ga -0.77 0.05 -1.95; Ga -1.20 1.74 0.82; O -1.44 0.33 1.84; O 0.66 2.21 0.55; O -1.74 1.31 -0.95; O 0.98 0.50 -2.25; O -1.10 -1.72 -1.70; Zn 0.14 -2.67 -0.45; O 2.52 0.51 1.67; In 1.67 -1.43 2.40; Ga 1.59 2.01 2.23", "formation_energy_eV": {"r²SCAN": 1.81, "HSE06": 2.01, "DD-PBE0": 2.79, "HISS": 3.15, "HSE06, relaxed": 2.06}}], "lowest_at_charge_0,_from_216_starts": [{"site": "O 150 (InZn3)", "trapped_electrons": {"in_a_bond_whose_level_is_mixed_with_r²SCAN's_highest_valence_state,_or_lies_under_it": "In with 3 O (and gains 0.71 e), Zn with 3 O (and gains 0.38 e)", "closest_of_those_metals": "In–Zn at 2.63 Å, against 3.29 in the perfect film"}, "film's_change": {"furthest_move": "Zn by 0.57 Å", "move_over_0.5_Å": "1 Zn and 1 O", "bonds_broken": "1 In–O and 2 Zn–O", "bonds_made": "1 In–O and 1 Zn–O"}, "atoms_within_3.5_Å_xyz": "Zn -1.32 -0.76 -0.39; In 0.24 -0.07 1.60; Zn -0.55 2.10 -0.51; Zn 2.32 -1.11 -0.51; O 2.45 0.28 0.89; O -1.50 -0.47 -2.33; O -0.72 -2.62 -0.86; O 1.18 2.35 -1.16; O 1.61 -0.86 -2.29; O -2.11 2.07 0.55; O -0.01 1.51 2.94; O -3.32 -0.80 -0.38; In -0.11 -1.92 -2.92", "formation_energy_eV": {"r²SCAN": 2.72, "HSE06": 2.52, "DD-PBE0": 2.56, "HISS": 2.92, "HSE06, relaxed": 2.52}}, {"site": "O 124 (InGa)", "trapped_electrons": {"of_the_highest_filled_level": "Ga with 4 O has 20% (and gains 0.58 e), In with 4 O has 20% (and gains 0.57 e)", "closest_of_those_metals": "Ga–In at 2.82 Å, against 3.53 in the perfect film"}, "film's_change": {"furthest_move": "In by 0.46 Å"}, "atoms_within_3.5_Å_xyz": "Ga 1.13 0.77 -0.79; In 0.04 -0.36 1.55; O 0.41 0.79 -2.61; O 2.17 -0.77 -1.53; O -2.22 -0.29 1.70; O 0.67 2.72 -0.33; O -2.65 0.53 -0.96; Zn -2.56 -1.27 -0.35; O -0.11 -2.60 1.40; O -0.35 1.58 2.66; O -1.35 -2.60 -1.13; In -1.72 0.61 -2.77; O 2.59 1.29 1.92", "formation_energy_eV": {"r²SCAN": 2.94, "HSE06": 2.75, "DD-PBE0": 2.79, "HISS": 3.18, "HSE06, relaxed": 2.75}}], "level_(+2/0)_from_the_conduction_edge_eV": {"r²SCAN": 0.5, "HSE06": 0.31, "DD-PBE0": -0.05, "HISS": -0.01, "HSE06, relaxed": 0.29}, "methods_agree_on_its_sign": false, "notes": ["The defect was undone at 32 minima of charge +2, and gains of up to 0.14 eV were added back at 9 of all 450."], "run_times": ["rough r²SCAN relaxations of a search, in our DFT code, 91 runs (167 to 168 atoms): 78 to 707 s each on 8 vCPUs (AMD EPYC).", "relaxations with a learned potential, and not DFT, 2 runs (167 atoms): 84 to 89 s each on one shared H100.", "anneals by molecular dynamics, and relaxations with a learned potential, and not DFT, 2 runs (167 atoms): 351 to 364 s each on one shared H100.", "r²SCAN single points at the search's sites, with the search for lower states, in our DFT code, 6 runs (167 atoms): 59 to 124 s each on one H200.", "rough r²SCAN relaxations of a search, in our DFT code, 27 runs (167 atoms): 27 to 66 s each on one H200.", "r²SCAN relaxation and single point, in our DFT code, 9 runs (167 to 168 atoms): 13 to 24 s each on one H200.", "single points in HSE06, DD-PBE0, HISS, with the search for lower states, in our DFT code, 20 runs (167 to 168 atoms): 37 to 61 s each on one H200.", "HSE06 relaxation and single point, in our DFT code, 9 runs (167 to 168 atoms): 20 to 31 s each on one H200.", "single points in r²SCAN, HSE06, DD-PBE0, HISS, with the search for lower states, in our DFT code (168 atoms): 120 s on one H200.", "single points in HSE06, with the search for lower states, in our DFT code (168 atoms): 39 s on one H200.", "the whole cell's rough r²SCAN force constants, by finite differences, in our DFT code, 17 runs (167 atoms): 125 to 213 s each on one H200.", "r²SCAN saddle search and single point, in our DFT code, 11 runs (167 atoms): 14 to 25 s each on one H200.", "HSE06 saddle search and single point, in our DFT code, 11 runs (167 atoms): 29 to 39 s each on one H200.", "the molecule O₂ in each method, in our DFT code (2 atoms): 291 s on 8 vCPUs (AMD EPYC)."]}